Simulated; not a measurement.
{"formula": "Sc2Nb", "space_group": "C2/m", "property": "surface energy and work function", "of": {"face": "(1 0 0)", "termination": "ScNb, with Sc at 0.28 Å beneath it as cut"}, "method": {"name": "r²SCAN on a slab", "program": "dft", "known_error": "In our r²SCAN tests, work functions were 0.2 eV too low on average and up to 0.7 (37 faces of 16 crystals), and five elements' mean surface energies within 21% of measurement; compounds' are untested."}, "notes": ["The surface stress is rough: in our test on one face of a metal, it went from 0.8 to 1.9 N/m with the mesh and the thickness.", "The cut breaks 18.8 Sc–Sc (3.17 to 3.36 Å), 15.0 Sc–Nb (3.11 Å) and 3.8 Nb–Nb (2.65 Å) bonds per nm², for the two new faces together.", "The slab is bare and stoichiometric. A learned potential (PET-OMat) chose its cut and starting positions, from which r²SCAN relaxed it. A reconstruction may have been missed, and no other thickness was tried."], "values": {"surface_energy_J_per_m2": 1.76, "work_function_eV": 3.89, "tensile_surface_stress_averaged_over_directions_N_per_m": 1.1, "outer_atoms_move_out_from_slab_middle_A": {"Nb": -0.19, "Sc": -0.08}}, "structure": {"cell": {"a": 11.665, "b": 3.088, "c": 8.626, "beta": 122.25}, "sites": [["Sc", "4i", 0.1153, 0, 0.3412], ["Sc", "4i", 0.3555, 0, 0.9766], ["Nb", "4i", 0.3832, 0, 0.3397]], "relaxed_in": "r²SCAN", "starting_structure": "a calculated one from the Open Quantum Materials Database", "slab": {"atoms": 18, "thickness_A": 14.8, "surface_cell": {"a": 3.09, "b": 8.63, "gamma": 90.0}}}, "ground_state": {"method": "r²SCAN", "program": "dft", "energy_above_hull_meV_per_atom": 80, "magnetic_order": "none"}, "notes_on_the_results": {"notes": ["Another cut of this face gives 1.61 J/m²."]}, "run_times": {"this_property": ["The learned potential PET-OMat, first guess at the structure, which DFT may not use (6 atoms): 12 s on 4 vCPUs (AMD EPYC).", "The learned potential PET-OMat, screening and relaxations of candidate slabs, 3 runs (at most 112 atoms): from 63 s (1 face) to 4.3 min (14 faces) on 16 vCPUs (AMD EPYC), summing to 6.4 min.", "r²SCAN relaxation in a fixed cell, 2 runs (cell with vacuum): 90 s (12 atoms, 72 k-points, 4 steps) and 11 min (18 atoms, 60 k-points, 6 steps) on 4 vCPUs.", "r²SCAN relaxation in a fixed cell, 3 runs (cell with vacuum): from 21 s (12 atoms, 72 k-points, 6 steps) to 70 s (18 atoms, 60 k-points, 7 steps) on 16 vCPUs (AMD EPYC), summing to 1.9 min.", "r²SCAN single point, 4 runs: from 44 s (6 atoms, 1,458 k-points) to 4.2 min (12 atoms, 162 k-points, cell with vacuum) on 4 vCPUs, summing to 10 min.", "r²SCAN single point, 4 runs: from 22 s (6 atoms, 1,764 k-points) to 47 s (18 atoms, 126 k-points, cell with vacuum) on 16 vCPUs (AMD EPYC), summing to 2.2 min.", "Together these used 4.4 vCPU-hours.", "These runs were for 5 cuts of its faces together."]}}